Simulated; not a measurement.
{"formula": "CuCoIrS4", "space_group": "Imma", "property": "Mössbauer parameters", "of": {"nucleus": "193Ir"}, "method": {"name": "r²SCAN", "program": "dft", "known_error": "These runs use's own PAW data, which differ from the ground state's."}, "notes": ["Spin–orbit coupling is left out, which can move the gradients at and beside Ir. In our tests it moved some heavy elements' by next to nothing, and Bi's in Bi₂Se₃ by over half."], "values": {"sites": {"Ir": {"isomer_shift_mm_per_s": -0.28, "quadrupole_splitting_mm_per_s": -1.99, "Vzz_1e21_V_per_m2": -12.7, "asymmetry": 0.3, "Vzz_axis": "at 46° to its shortest bond (to S)"}}}, "structure": {"cell": {"a": 6.693, "b": 6.966, "c": 9.644}, "sites": [["Cu", "4e", 0, 0.25, 0.6294], ["Co", "4c", 0.25, 0.25, 0.25], ["Ir", "4a", 0, 0, 0], ["S", "8h", 0, 0.0264, 0.2438], ["S", "8i", 0.2343, 0.25, 0.0146]], "relaxed_in": "r²SCAN", "starting_structure": "a calculated one from the Alexandria database"}, "ground_state": {"method": "r²SCAN", "program": "dft", "energy_above_hull_meV_per_atom": 6, "magnetic_order": "none"}, "notes_on_the_results": {"notes": ["The parameters are for atoms at rest. Velocities are for the γ ray of 73 keV. The splitting has the sign of eQVzz, for the ground level's tabulated quadrupole moment Q of +751 mb (Stone, IAEA, INDC(NDS)-0833, 2021).", "By Löwdin's projections in the DFT code, Ir's d orbitals hold 7.79 electrons, and dxy + dx²−y² − (dxz + dyz)/2 − dz² is −0.06, with z along the axis of Vzz. These counts move charge from anions to cations, so they compare only between sites with like neighbours, and to about 0.03 electron. A positive imbalance makes Vzz more positive, but uneven p orbitals, which aren't counted, often outweigh it.", "The isomer shift is against Ir metal, from the density at the nucleus by a straight line that is fitted to the measured shifts of 7 sites. So few sites make the known error itself unsure, and five of them are complex ions, which we calculated in salts of our own choice."]}, "run_times": {"this_property": ["r²SCAN single point with electric field gradients (14 atoms, 10×10×10 k-mesh): 3.0 min on 4 vCPUs (Intel Xeon).", "r²SCAN single point with electric field gradients on a coarser k-mesh as a check (14 atoms, 400 k-points): 82 s on 4 vCPUs (Intel Xeon).", "r²SCAN single point (14 atoms, 400 k-points): 16 s on 16 vCPUs (AMD EPYC).", "Together these used 22 vCPU-minutes."]}}